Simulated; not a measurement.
{"formula": "Co3Si7", "space_group": "Im-3m", "property": "electric field gradients and quadrupole couplings", "method": {"name": "r²SCAN", "program": "dft", "known_error": "In our tests on 74 crystals, 83 quadrupole couplings of various elements lay typically 10% from the measured ones, and within 25% four times in five, though small ones can be far off."}, "notes": ["The gradients are for atoms at rest. Vzz is the tensor's principal value of largest size. A coupling is the size of eQVzz/h, for the isotope's tabulated quadrupole moment Q (Stone, IAEA, INDC(NDS)-0833, 2021). A site's number counts its element's sites in the structure's order.", "The remaining notes are on the crystal's structure and ground state.", "r²SCAN puts the magnetic metals Cr, Fe and Co too low in energy beside many of their compounds, so one that has been made can seem unstable, most of all where that element is among its competing phases.", "In an intermetallic compound, boride, carbide or silicide of a transition metal, the gap in r²SCAN can be too wide as well as too narrow."], "values": {"sites": {"Co": {"Vzz_1e21_V_per_m2": -0.009, "asymmetry": 0.0, "Vzz_axis": "along ⟨100⟩ (towards a neighbouring Co)", "isotope": "59Co", "quadrupole_coupling_size_MHz": 0.094, "highest_NQR_line_MHz": 0.02}, "Si1": {"Vzz_1e21_V_per_m2": -3.83, "asymmetry": 0.0}, "Si2": {"Vzz_1e21_V_per_m2": -1.41, "asymmetry": 0.0}}}, "structure": {"cell": {"a": 7.91}, "sites": [["Co", "12e", 0.3428, 0, 0], ["Si", "12d", 0.25, 0, 0.5], ["Si", "16f", 0.1656, 0.1656, 0.1656]], "relaxed_in": "r²SCAN", "starting_structure": "a guess, made by putting other elements into a known structure and scaling its cell"}, "ground_state": {"method": "r²SCAN", "program": "dft", "energy_above_hull_meV_per_atom": 125, "magnetic_order": "none"}, "notes_on_the_results": {"notes": ["Among the atoms of Co, Vzz lies along 3 different directions.", "By Löwdin's projections, Co's d orbitals hold 8.06 electrons, and dxy + dx²−y² − (dxz + dyz)/2 − dz² is −0.02, with z along the axis of Vzz. These counts move charge from anions to cations, so they compare only between sites with like neighbours, and to about 0.03 electron. A positive imbalance makes Vzz more positive, but uneven p orbitals, which aren't counted, often outweigh it."]}, "run_times": {"this_property": ["r²SCAN single point with electric field gradients (20 atoms, 6×6×6 k-mesh): 9 s on 4 vCPUs (AMD EPYC).", "r²SCAN single point (20 atoms, 6×6×6 k-mesh): 11 s on 4 vCPUs (AMD EPYC).", "Together these used 80 vCPU-seconds."]}}